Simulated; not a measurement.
{"formula": "Ag2CdSiTe3S", "space_group": "Cm", "property": "Pockels effect", "method": {"name": "r²SCAN perturbation theory for χ⁽²⁾, the Raman tensors and the Born charges, and r²SCAN+rVV10 finite displacements for the vibrations at Γ, in a clamped cell at 0 K and at low optical frequency", "program": "The DFT code, with our own scripts for combining those by Veithen, Gonze and Ghosez's formula", "known_error": "In our tests on three crystals whose gaps in r²SCAN are under 1.5 eV, CdSe's r was 0.9 times the measured one, GaAs's 1.4 times, and CuCl's had the wrong sign."}, "notes": ["r is in Voigt's notation, with x along a, y along b and z normal to both. Symmetry gives the entries that aren't listed, and all change sign in the inverted crystal.", "Each largest value is over all polarisations of the light and directions of the field. The field's sense, which isn't given, is the one that makes r positive, and its parts' signs follow that.", "A field E changes the refractive index n by −n³rE/2.", "The electrons' and the ions' parts are given for the six largest entries only.", "The values leave out spin–orbit coupling.", "The remaining notes are on the crystal's structure and ground state.", "r²SCAN+rVV10 puts Cu's and Ag's filled d levels too high, so such a compound's gap is typically 0.6 to 1.1 eV too narrow, and can close."], "structure": {"cell": {"a": 8.512, "b": 8.705, "c": 7.389, "beta": 124}, "sites": [["Ag", "4b", 0, 0.221, 0], ["Cd", "2a", 0.5042, 0, 0.465], ["Si", "2a", 0.0198, 0, 0.4628], ["Te", "2a", 0.6597, 0, 0.2077], ["Te", "4b", 0.1175, 0.2275, 0.7153], ["S", "2a", 0.1288, 0, 0.2621]], "relaxed_in": "r²SCAN+rVV10", "starting_structure": "a calculated one from the Open Quantum Materials Database"}, "values": {"largest_r_pm_per_V": 9.33, "largest_n3r_pm_per_V": 225, "largest_n3r_over_the_permittivity_along_the_field_pm_per_V": 20.1, "of_the_largest_r": {"light_polarised": "at θ = 59° from z and φ = 0° from x", "field": "at θ = 57° from z and φ = 0° from x", "electrons_part_pm_per_V": 8.03, "ions_part_pm_per_V": 1.3, "clamped_permittivity_along_the_field": 11.2, "vibrations_that_give_most": [{"frequency_cm-1": 116, "part_pm_per_V": 0.56, "kinetic_energy": "43% on Te, 27% on Cd and 26% on Ag"}, {"frequency_cm-1": 214, "part_pm_per_V": 0.42, "kinetic_energy": "47% on S, 26% on Si and 24% on Te"}, {"frequency_cm-1": 342, "part_pm_per_V": -0.25, "kinetic_energy": "86% on Si"}]}, "r_pm_per_V": {"r42": -5.27, "r11": 5.26, "r23": -4.93, "r13": 4.22, "r51": 3.63, "r31": 2.77, "r53": 2.51, "r33": -0.74, "r62": 0.56, "r21": 0.28}, "electrons_parts_pm_per_V": {"r42": -4.6, "r11": 4.67, "r23": -4.56, "r13": 3.16, "r51": 2.85, "r31": 2.43}, "ions_parts_pm_per_V": {"r42": -0.67, "r11": 0.59, "r23": -0.37, "r13": 1.06, "r51": 0.78, "r31": 0.34}, "refractive_indices_for_light_polarised": {"at θ = 72° from z and φ = 180° from x": 2.8, "along b": 2.945, "at θ = 18° from z and φ = 0° from x": 2.95}}, "ground_state": {"method": "r²SCAN+rVV10", "program": "dft", "energy_above_hull_meV_per_atom": 63, "magnetic_order": "none"}, "notes_on_the_results": {"notes": ["The electrons' response keeps r²SCAN's own gap, which is about 0.8 eV on its k-mesh, though a mesh can miss the band edges. The cell is clamped, as above its acoustic resonances, so the part that a piezoelectric strain adds is left out.", "The product n³r is largest for about the same light and field as r.", "The ratio of n³r to the clamped permittivity along the field is largest for about the same light and field as r."]}, "run_times": {"this_property": ["r²SCAN DFPT Raman tensors and χ⁽²⁾ with their ground state (8 atoms, 48 k-points, 294-point k-mesh for the density and further k-points of its own for the field's response): 16 min on 16 vCPUs (AMD EPYC).", "r²SCAN+rVV10 finite-difference Γ-point phonons with their ground state (8 atoms, 100 k-points): 2.2 min on 16 vCPUs (AMD EPYC).", "r²SCAN DFPT permittivity and Born charges with their ground state (8 atoms, 100 k-points, further k-points of its own for the field's response): 2.5 min on 16 vCPUs (AMD EPYC).", "Together these used 5.6 vCPU-hours."]}}